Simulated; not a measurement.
{"formula": "CsLaCo2Br8", "space_group": "R-3", "property": "magnetic ground state among collinear orders", "method": {"name": "r²SCAN+U+rVV10 (U = 2.3 eV on Co)", "program": "dft", "known_error": "On oxides and halides with a U in our tests, it told rightly whether a magnet has a net moment or is an antiferromagnet in 158 of 184, missed measured ordered moments by 0.3 μB on average, and gave an order to 10 of 11 that really have none. Its competing phases and elements may have used any of our builds. Put on one zero, their energies agreed within 0.13 meV per atom in nine of ten, but about one magnetic run in fifty ended in another state."}, "notes": ["The moments are spins alone, and a site's is that within a sphere whose radius is about 0.4 of its atom's shortest bond.", "A label such as Br1 counts that element's sites, in the structure's order.", "In our tests on five chlorides and bromides, the gap in r²SCAN with a U was up to 1.5 eV too narrow."], "caution": "Some of these results are doubtful; see the notes after them.", "values": {"magnetic_order": "antiferromagnetic", "kind_of_order_is_decided_in_this_method": false, "net_moment_μB_per_formula_unit": 0.0, "site_moments_μB": {"Co": [2.58, -2.58], "Br1": [0.06, -0.06], "Br2": [0.03, -0.03]}, "list_of_orders": [{"order": "spins opposed in none of the Co–Co pairs at 6.14 Å and all at 6.45 Å", "energy_meV_per_magnetic_atom": -0.3}, {"order": "the ground state's order (spins opposed in all of the Co–Co pairs at 6.14 Å and all at 6.45 Å)", "energy_meV_per_magnetic_atom": -0.2}, {"order": "spins opposed in 1/3 of the Co–Co pairs at 6.14 Å and 1/3 at 6.45 Å", "energy_meV_per_magnetic_atom": -0.1}, {"order": "spins opposed in 2/3 of the Co–Co pairs at 6.14 Å and 1/3 at 6.45 Å", "energy_meV_per_magnetic_atom": 0.0}, {"order": "parallel spins", "energy_meV_per_magnetic_atom": 0}]}, "structure": {"cell": {"a": 6.853, "c": 29.368}, "sites": [["Cs", "3a", 0, 0, 0], ["La", "3b", 0, 0, 0.5], ["Co", "6c", 0, 0, 0.2534], ["Br", "6c", 0, 0, 0.3331], ["Br", "18f", -0.0119, 0.3449, 0.442]], "relaxed_in": "r²SCAN+U+rVV10 (U = 2.3 eV on Co)", "starting_structure": "a calculated one from the Alexandria database"}, "ground_state": {"method": "r²SCAN+U+rVV10", "program": "dft", "energy_above_hull_meV_per_atom": 75}, "notes_on_the_results": {"notes": ["By their coarse meshes of k-points, the list's energies can be several meV off.", "The lowest orders that were compared lie within 1 meV per magnetic atom of each other, so in this method the crystal would order only below about 10 K, if at all, unless other pairs of spins couple more strongly.", "The magnetic order is undecided, since the lowest states are too close to rank with confidence. One of them has a net moment of 6.0 μB per formula unit, and the values are for another. Spins are opposed in all of the Co–Co pairs at 6.14 Å and in all at 6.45 Å. The spins form alternating (001) layers, 4.7 to 5.1 Å apart. With its spins parallel, the net moment is 6.00 μB per formula unit, which counts the spin outside the spheres too.", "This is the lowest state found from nine collinear starts. The list's distances and energies, per Co, are from rougher runs with fewer k-points, on the structure relaxed from parallel spins. With the full k-points, and relaxed only where that promised a gain, this state lies 0.2 meV per Co below parallel spins. Relaxing this order promised next to no gain, so its structure is the one to which the parallel start relaxed. The order that is lowest in the list has no final run to set against this one, so the pattern of the opposed spins is in doubt. The gap depends on the order: in r²SCAN+U+rVV10 and on the same k-points, another state, with a net moment of 6.0 μB per formula unit, has a gap that is 0.08 eV narrower. The list leaves out further states, from +0.1 up.", "The electrons with a U may settle in several states, and this is the lowest that a search found in this cell."]}}